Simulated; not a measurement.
{"formula": "Rb2CuV2O4(PO4)2", "space_group": "P2_1/c", "property": "magnetic ground state among collinear orders", "method": {"name": "r²SCAN+U (U = 3 eV on Cu and 1 eV on V)", "program": "dft", "known_error": "It can choose the wrong order, or give one to a crystal that really has none, and on three antiferromagnets of divalent Cu in our tests, r²SCAN with a U made the strongest coupling 1.3 to 1.9 times the measured one. Its competing phases and elements may have used one too. Put on one zero, their energies agreed within 0.13 meV per atom in nine of ten, but about one magnetic run in fifty ended in another state."}, "notes": ["The moments are spins alone, and a site's is that within a sphere whose radius is about 0.4 of its atom's shortest bond.", "A label such as O2 counts that element's sites, in the structure's order.", "In our tests on ten oxides and oxychlorides of divalent Cu, the gap in r²SCAN with a U missed measured ones by 0.4 eV on average, and was from 1.0 too narrow to 0.4 too wide."], "caution": "Some of these results are doubtful; see the notes after them.", "values": {"magnetic_order": "ferromagnetic", "kind_of_order_is_decided_in_this_method": false, "net_moment_μB_per_formula_unit": 1.0, "magnetisation_T": 0.043, "site_moments_μB": {"Cu": 0.73, "O2": 0.05, "O3": 0.05}, "list_of_orders": [{"order": "parallel spins", "energy_meV_per_magnetic_atom": 0}, {"order": "spins opposed in none of the Cu–Cu pairs at 4.97 Å and all at 7.44 Å", "energy_meV_per_magnetic_atom": 0.0}, {"order": "spins opposed in none of the Cu–Cu pairs at 4.97 Å and half at 7.44 Å", "energy_meV_per_magnetic_atom": 0.0}, {"order": "spins opposed in all of the Cu–Cu pairs at 4.97 Å and none at 7.44 Å", "energy_meV_per_magnetic_atom": 0.9}]}, "structure": {"cell": {"a": 4.969, "b": 11.418, "c": 9.554, "beta": 94.47}, "sites": [["Rb", "4e", 0.0707, 0.1333, 0.3922], ["Cu", "2a", 0, 0, 0], ["V", "4e", 0.445, 0.6105, 0.7532], ["P", "4e", 0.4878, 0.6407, 0.4222], ["O", "4e", 0.1283, 0.6203, 0.7801], ["O", "4e", 0.1871, 0.6149, 0.3968], ["O", "4e", 0.3379, 0.0333, 0.1159], ["O", "4e", 0.4069, 0.0185, 0.637], ["O", "4e", 0.4307, 0.1711, 0.9229], ["O", "4e", 0.429, 0.243, 0.169]], "relaxed_in": "r²SCAN+U (U = 3 eV on Cu and 1 eV on V)", "starting_structure": "a measured one from the Crystallography Open Database"}, "ground_state": {"method": "r²SCAN+U", "program": "dft", "energy_above_hull_meV_per_atom": 0}, "notes_on_the_results": {"notes": ["By their coarse meshes of k-points, the list's energies can be several meV off.", "The lowest orders that were compared lie within 1 meV per magnetic atom of each other, so in this method the crystal would order only below about 10 K, if at all, unless other pairs of spins couple more strongly.", "The magnetic order is undecided, since the lowest states are too close to rank with confidence. One of them has opposed spins and no net moment, and the values are for another.", "This is the lowest state found from seven collinear starts. The list's distances and energies, per Cu, are from rougher runs with fewer k-points, on the structure relaxed from parallel spins. With the full k-points, and relaxed only where that promised a gain, the best other state lies within 0.1 meV per Cu of it. In the rougher runs, an opposed order at +0.9 meV per Cu has a gap in r²SCAN+U that is 0.05 eV wider than parallel spins'. The list leaves out further states, from +0.9 up.", "The electrons with a U may settle in several states, and this is the lowest that a search found in this cell."]}}